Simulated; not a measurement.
{"formula": "Ti6CP2", "space_group": "P-62m", "property": "electric field gradients and quadrupole couplings", "method": {"name": "r²SCAN", "program": "dft", "known_error": "In our tests on 74 crystals, 83 quadrupole couplings of various elements lay typically 10% from the measured ones, and within 25% four times in five, though small ones can be far off."}, "notes": ["The gradients are for atoms at rest. Vzz is the tensor's principal value of largest size. A coupling is the size of eQVzz/h, for the isotope's tabulated quadrupole moment Q (Stone, IAEA, INDC(NDS)-0833, 2021). A site's number counts its element's sites in the structure's order."], "caution": "Some of these results are doubtful; see the notes after them.", "structure": {"cell": {"a": 6.504, "c": 3.323}, "sites": [["Ti", "3f", 0.4019, 0, 0], ["Ti", "3g", 0.7616, 0, 0.5], ["C", "1a", 0, 0, 0], ["P", "2d", "1/3", "2/3", 0.5]], "relaxed_in": "r²SCAN", "starting_structure": "a calculated one from the Open Quantum Materials Database"}, "values": {"sites": {"Ti1": {"Vzz_1e21_V_per_m2": 2.23, "asymmetry": 0.26, "Vzz_axis": "at right angles to c", "isotope": "49Ti", "quadrupole_coupling_size_MHz": 13.3, "highest_NQR_line_MHz": 2.84}, "Ti2": {"Vzz_1e21_V_per_m2": -0.56, "asymmetry": 0.67, "Vzz_axis": "at right angles to c", "isotope": "49Ti", "quadrupole_coupling_size_MHz": 3.36, "highest_NQR_line_MHz": 0.686}, "C": {"Vzz_1e21_V_per_m2": -1.38, "asymmetry": 0.0}, "P": {"Vzz_1e21_V_per_m2": 0.16, "asymmetry": 0.0}}}, "ground_state": {"method": "r²SCAN", "program": "dft", "energy_above_hull_meV_per_atom": 75, "magnetic_order": "none"}, "notes_on_the_results": {"notes": ["At C and P, a coarser mesh of k-points may change the gradient by up to a quarter, or by 0.04 × 10²¹ V/m² where it is small."]}, "run_times": {"this_property": ["r²SCAN single point with electric field gradients (9 atoms, 4,225 k-points): 17 s on 16 vCPUs (Intel Xeon).", "r²SCAN single point with electric field gradients (9 atoms, 1,900 k-points): 26 s on 4 vCPUs (Intel Xeon).", "Together these used 6.3 vCPU-minutes."]}}